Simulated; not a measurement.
{"formula": "Ba3In4", "space_group": "Immm", "property": "orbital make-up of the electronic states", "method": {"name": "r²SCAN, with Löwdin's projections of the states", "program": "our DFT code", "known_error": "In our tests on 61 crystals, our DFT code and VASP agreed within 0.05 eV on a centre and 1 point on a share nine times in ten, but another choice of orbitals often changes a share by 10 to 60% of itself, and typically moves a centre by 0.1 eV, or by 0.3 for an early metal's d and 0.7 for a metal's p."}, "notes": ["Our DFT code projects the states on free atoms' orbitals, made orthogonal by Löwdin's method, and our own script averages over energy, so counts and shares are approximate.", "A shell's centre is the mean energy of the middle 80% of its filled states, over all its element's atoms, and its marks are the means around their 10% and 90% points. Its count includes its share of the bonds, so a formally empty shell has one too.", "Energies are from the Fermi level, and states are counted down to −17 eV. A shell may have gaps between its marks, so its centre is a mean and needn't be a level. Weight in a distant band can pull a mark far out, and the centre too.", "Densities of states are of both spins, and are converged to about 5%, except beside narrow peaks and in dips. Those at the Fermi level are averaged over about 0.1 eV, so beside a steep edge they take in its tail.", "The rest of the states lies in shells that aren't named, such as most elements' outer s, or in no orbital, as between the atoms. Most metals' empty p shells aren't projected on, so their neighbours' counts and shares take in part of that weight.", "The empty d shell of Ba is projected on for the shares, and not for the counts.", "The d shell of Ba is wide enough to take in part of the neighbours' states, so its weight at the Fermi level can be too high.", "These states are calculated without spin–orbit coupling, which would split Ba 5p and In 5p."], "caution": "The crystal's structure or ground state is in some doubt; see the notes after the results.", "values": {"filled_shells": {"Ba 5p": {"electrons_per_atom": 6.0, "centre_eV": -14.15, "lower_mark_eV": -14.5, "upper_mark_eV": -13.9}, "In 5s": {"electrons_per_atom": 1.3, "centre_eV": -5.24, "lower_mark_eV": -6.9, "upper_mark_eV": -2.6}, "In 5p": {"electrons_per_atom": 2.7, "centre_eV": -1.53, "lower_mark_eV": -6.1, "upper_mark_eV": -0.4}}, "states_at_the_fermi_level_per_eV_per_atom": 0.13, "mean_states_per_eV_per_atom_in_ranges_from_the_fermi_level": {"−1.5 to 0 eV": 0.8, "−0.3 to 0 eV": 0.35, "0 to 0.3 eV": 0.35, "0 to 1.5 eV": 0.67}, "shares_at_the_fermi_level_percent": {"In 5p": 46, "Ba 5d": 42, "In 5s": 5, "the rest": 7}, "states_at_the_fermi_level_per_eV_per_atom_of_its_element": {"Ba 5d": 0.13, "In 5s": 0.012, "In 5p": 0.1}}, "structure": {"cell": {"a": 4.974, "b": 4.969, "c": 22.271}, "sites": [["Ba", "2a", 0, 0, 0], ["Ba", "4j", 0.5, 0, 0.316], ["In", "4i", 0, 0, 0.4355], ["In", "4j", 0.5, 0, 0.1377]], "relaxed_in": "r²SCAN", "starting_structure": "a calculated one from the Alexandria database"}, "ground_state": {"method": "r²SCAN", "program": "our DFT code", "energy_above_hull_meV_per_atom": 29, "magnetic_order": "antiferromagnetic", "kind_of_order_is_decided_in_this_method": false}, "notes_on_the_results": {"notes": ["Within 1.5 eV of the Fermi level the density of states, per eV and atom and averaged over about 0.1 eV, is highest (1.46) at −0.50 eV. It stays above half of that from −0.83 to −0.28 eV. Within 1.5 eV of the Fermi level it is lowest (0.13) at +0.05 eV.", "The remaining notes are on the crystal's structure and ground state.", "Only some starts reach its moments, and DFT often gives such a metal moments that the real one lacks, so this one's may not be real."]}, "run_times": {"this_property": ["Our DFT code, r²SCAN single point with density of states, 2 runs (14 atoms, 256 k-points, 1,372-point k-mesh for the density of states, spin-polarised): 6.3 to 7.9 min each on 16 vCPUs (AMD EPYC).", "Of these, the runs added for the analysis of the shells (methods run: r²SCAN) used 1.7 vCPU-hours.", "Of these, the runs added for the analysis of the Fermi level (methods run: r²SCAN) used 2.1 vCPU-hours.", "A calculation may also rest on runs that weren't added for it."]}}